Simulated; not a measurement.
{"formula": "MgZnO2", "space_group": "R-3m", "property": "point defect", "of": {"defect": "Cl on O's site"}, "method": {"name": "HSE06 supercell at one k-point, with the atoms held where r²SCAN left them after a search in PBEsol, and corrected for its size", "program": "VASP 6.6.1, with our DFT code for the band gap and the permittivities, and pydefect 0.10.1 for the correction", "known_error": "Twenty donors' levels were 0.13 eV from measured ones on average, but the eight deeper than 0.1 eV were 0.3 off and the worst 1.2."}, "notes": ["Charges from +1 to −1 were calculated, in a supercell of 80 atoms whose images lie 9.9 Å apart. There, at one mean-value k-point, away from Γ, VASP relaxed ten defect structures with PBEsol, and then, with r²SCAN, the best at each charge that the defect held. A relaxation stops, often at its first step in the second functional, once it is predicted to gain under 4 meV more in the first or 8 meV in the second, and that gain is counted. One that runs out of steps may have up to 50 meV left. The size correction (after Kumagai and Oba) uses a static permittivity of 14.0 to 16.5 by axis.", "Only the nearest neighbours are listed, so longer bonds may be left out.", "The remaining notes are on the crystal's structure and ground state.", "The gap in r²SCAN is typically 20 to 30% too narrow, by our tests."], "caution": "Some of these results are doubtful; see the notes after them.", "structure": {"cell": {"a": 3.001, "c": 14.626}, "sites": [["Mg", "3a", 0, 0, 0], ["Zn", "3b", 0, 0, 0.5], ["O", "6c", 0, 0, 0.2523]], "relaxed_in": "r²SCAN", "starting_structure": "a calculated one from the Alexandria database"}, "values": {"host_band_gap_eV": 4.47, "stable_charges": [1, 0], "transition_levels": [{"charges": "+1/0", "above_valence_band_eV": 4.45, "below_conduction_band_eV": 0.02, "kind": "shallow donor"}]}, "ground_state": {"method": "r²SCAN", "program": "our DFT code", "energy_above_hull_meV_per_atom": 50, "magnetic_order": "none"}, "notes_on_the_results": {"notes": ["VASP then ran HSE06 on two of the defect's structures and on the perfect cell, with the atoms held. Those are the states that were stable in r²SCAN or might become so, and the hybrid hasn't tested any other charge. The valence-band top is the perfect cell's highest level, moved by r²SCAN's step from its k-point to the true top, and the gap of 4.5 eV is HSE06's by our DFT code.", "As the Fermi level rises through the gap, the defect's charge goes from +1 to 0. (+1/0) is shallow: no deeper state of its electron was found, and a hydrogen-like model with a calculated band mass of 0.3 free-electron masses binds it by roughly 0.017 eV. No negative state was found to be stable in the gap.", "Counting from the valence-band top, the study from r²SCAN's energies, in the same gap, has (+1/0) shallow, about 0.017 eV from the conduction-band bottom by a hydrogen-like model.", "At a charge of +1, it has 3 Zn at 2.33 Å and 3 Mg at 2.36 Å, where O had 3 Mg at 2.10 Å and 3 Zn at 2.14 Å.", "In HSE06 some of the charge is in a band at a charge of 0, so that state is left out.", "At a charge of −1 the extra electrons spread widely from each of the search's usual starting structures that settled in PBEsol, whose conduction band lies too low. So four distorted starting structures were relaxed again at a k-point where that band lies 1.14 eV higher. None gave a settled structure with those electrons localised in the gap. A DX centre isn't ruled out.", "These further numbers aren't settled. A state at a charge of 0 isn't counted, since some of the charge is in a band. If it is counted, then by HSE06's own states, at +1 and 0, (+1/0) lies 0.50 eV inside the conduction band. The energy of so spread an electron depends on the cell. At its one k-point, the perfect crystal's lowest empty level lies 0.76 eV above the conduction-band bottom, and the electron gains up to 0.17 eV by exchange with itself.", "A shallow level's depth isn't the hybrid's own, since the model takes its mass and permittivity from the study in r²SCAN. HSE06 often makes so wide a gap too narrow, by a few tenths of an eV or, in the widest, by over 2 eV, so levels may lie further from one edge or both than is given, and one just inside the true gap may be missed."]}, "run_times": {"this_property": ["Our DFT code, r²SCAN single point (4 atoms, 256 k-points): 5 s on 4 vCPUs (AMD EPYC).", "Our DFT code, HSE06 single point with band energies (4 atoms, 196 k-points, bands at 2 k-points): 9 s on 16 vCPUs (AMD EPYC).", "Our DFT code, r²SCAN single point with band energies (4 atoms, 500 k-points, bands at 4 k-points): 3 s on 4 vCPUs (AMD EPYC).", "Our DFT code, r²SCAN DFPT Γ-point phonons, permittivity and Born charges with their ground state (4 atoms, 256 k-points, further k-points of its own for the field's response): 10 s on 4 vCPUs (AMD EPYC).", "pydefect, finite-size charge corrections, 10 runs: 2 to 3 s each on 4 vCPUs (Intel Xeon), summing to 21 s.", "Its runs, timed or not, include those on the perfect crystal, and the semilocal search for the defect's structures."]}}